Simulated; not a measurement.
{"formula": "BaAl4O7", "space_group": "Pmn2_1", "property": "surface energy and band edges", "of": {"face": "(0 1 1)", "terminations": ["BaAl2O3, with 2 O at 0.75 Å beneath it as cut", "O, with BaAl2 at 0.84 Å beneath it as cut"]}, "method": {"name": "r²SCAN on a slab", "program": "dft"}, "notes": ["The cut isn't flat, but goes round some atoms.", "The slab's two sides differ, so its energy and stress are their means, and any pair of numbers is in the order of the terminations.", "The slab is bare and stoichiometric. A learned potential (PET-OMat) chose its cut.", "The remaining notes are on the crystal's structure and ground state.", "The gap in r²SCAN is typically 20 to 30% too narrow, by our tests."], "caution": "Some of these results are doubtful; see the notes after them.", "values": {"mean_surface_energy_J_per_m2": null, "ionisation_energy_eV": null, "electron_affinity_eV": null}, "structure": {"cell": {"a": 12.823, "b": 5.151, "c": 4.902}, "sites": [["Ba", "2a", 0, 0.1774, 0], ["Al", "4b", 0.1188, 0.6794, 0.4802], ["Al", "4b", 0.2495, 0.1781, 0.4708], ["O", "2a", 0, 0.7966, 0.3668], ["O", "4b", 0.1324, 0.735, 0.8288], ["O", "4b", 0.1365, 0.3515, 0.4076], ["O", "4b", 0.2232, 0.8641, 0.3259]], "relaxed_in": "r²SCAN", "starting_structure": "a calculated one from the Alexandria database", "slab": {"atoms": 120, "thickness_A": 17.8, "surface_cell": {"a": 7.11, "b": 12.82, "gamma": 90.0}}}, "ground_state": {"method": "r²SCAN", "program": "dft", "energy_above_hull_meV_per_atom": 38, "magnetic_order": "none"}, "notes_on_the_results": {"notes": ["As cut, the slab has an electric field inside, from a polar cut or from charge that passes between its sides, and it wasn't relaxed. Another termination of this face needn't have one. Such a field tilts a slab's levels, and makes its energy depend on its thickness. So its figures are unreliable, and none is given as a value.", "The cut breaks 6.6 Al–O (1.74 to 1.81 Å) and 3.3 Ba–O (2.66 to 2.80 Å) bonds per nm², besides 6.6 Ba–O (3.44 to 3.51 Å) contacts, for the two new faces together.", "The remaining notes are on the crystal's structure and ground state.", "Another structure of this formula, one built by analogy with a form of SrAl₄O₇, in space group C2/c, lies 21 meV per atom below the crystal."], "on_the_method": {"known_error": "None applies, since it gives no value."}}, "run_times": {"this_property": ["The learned potential PET-OMat, first guess at the structure, which DFT may not use (24 atoms): 15 s on 4 vCPUs (AMD EPYC).", "The learned potential PET-OMat, screening and relaxations of candidate slabs, 4 runs (at most 128 atoms): from 1.9 min (1 face) to 17 min (13 faces) on 16 vCPUs (AMD EPYC), summing to 28 min.", "r²SCAN single point, 14 runs: from 11 s (24 atoms, 20 k-points, cell with vacuum) to 3.3 min (120 atoms, 40 k-points, cell with vacuum) on 16 vCPUs (AMD EPYC), summing to 11 min.", "r²SCAN single point, 8 runs: from 12 s (24 atoms, 9 k-points, cell with vacuum) to 33 s (48 atoms, 24 k-points) on 4 vCPUs (AMD EPYC), summing to 3.1 min.", "r²SCAN relaxation in a fixed cell, 10 runs (cell with vacuum): from 13 s (24 atoms, 16 k-points, 5 steps) to 97 s (120 atoms, 8 k-points, 8 steps) on 16 vCPUs (AMD EPYC), summing to 8.1 min.", "r²SCAN single point with band energies, 5 runs (cell with vacuum): from 48 s (72 atoms, 10 k-points, bands at 18 k-points) to 2.2 min (120 atoms, 10 k-points, bands at 18 k-points) on 16 vCPUs (AMD EPYC), summing to 6.6 min.", "r²SCAN single point with band energies, 2 runs (24 atoms, bands at 1 k-point): 12 s (18 k-points) and 16 s (30 k-points) on 4 vCPUs (AMD EPYC).", "HSE06 single point, 4 runs: from 12 s (24 atoms, 18 k-points) to 69 s (48 atoms, 6 k-points, cell with vacuum) on 16 vCPUs (AMD EPYC), summing to 2.4 min.", "Together these used 15 vCPU-hours.", "These runs were for 6 cuts of its faces together."]}}